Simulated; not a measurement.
{"series": "Capture at the levels of Sn_Si–Te_Si in silicon", "what_changes": "the charge", "about": "These values are gathered from the members' own records, and the series may have further members that aren't given here. A pair of members is compared in the methods that have both. The methods disagree on it if two put it in opposite orders, each by more than any stated margin, and it's otherwise too close to tell if one is within that margin. Signs are counted likewise. A percentage is null where the mean size is within the margin. Agreement between methods doesn't show that they're right.", "quantities": [{"quantity": "the level above the valence band, in eV", "methods_and_checks": ["DFT, in supercells of 120 to 224 sites, with the screened hybrid HSE06, r²SCAN with 1/ε∞ of exact exchange (DD-r²SCAN), the middle-range hybrid HISS and plain r²SCAN. Each has its own band edges and its own curves, along the line between the two charges' minima. A small v is a vacancy. HSE06's levels passed their lab check, missing 55 measured ones, mostly in Si, Ge and GaN, by 0.13 eV on average (10% of the gap), while HISS's and r²SCAN's failed it. HSE06's differences within a host missed by 0.14 eV, nearly their own mean size, its only three in oxides were about 0.4 eV too shallow, and no gate oxide or silicon nitride was checked."], "members": [{"member": "(+2/+1)", "note": "Its own record has further notes.", "HSE06": 0.77, "DD-r²SCAN": 0.71, "HISS": 1.04, "r²SCAN": 0.43}, {"member": "(+1/0)", "note": "Its own record has further notes.", "HSE06": 1.03, "DD-r²SCAN": 0.99, "HISS": 1.32, "r²SCAN": 0.69}], "agreement": {"margin": 0.03, "all methods": {"on_each_member's_sign": {"agree": 2, "disagree": 0}, "on_each_pair's_order": {"agree": 1, "disagree": 0}}, "DD-r²SCAN against HSE06": {"on_each_member's_sign": {"agree": 2, "disagree": 0}, "on_each_pair's_order": {"agree": 1, "disagree": 0}, "mean_difference": -0.05, "mean_absolute_difference_as_percent_of_the_mean_size": 5.6, "mean_absolute_difference_in_changes_between_members_as_percent_of_their_mean_size": 7.7}, "HISS against HSE06": {"on_each_member's_sign": {"agree": 2, "disagree": 0}, "on_each_pair's_order": {"agree": 1, "disagree": 0}, "mean_difference": 0.28, "mean_absolute_difference_as_percent_of_the_mean_size": 31.1, "mean_absolute_difference_in_changes_between_members_as_percent_of_their_mean_size": 7.7}, "r²SCAN against HSE06": {"on_each_member's_sign": {"agree": 2, "disagree": 0}, "on_each_pair's_order": {"agree": 1, "disagree": 0}, "mean_difference": -0.34, "mean_absolute_difference_as_percent_of_the_mean_size": 37.8, "mean_absolute_difference_in_changes_between_members_as_percent_of_their_mean_size": 0.0}}}, {"quantity": "the mean of the two charges' relaxation energies, in eV", "methods_and_checks": ["DFT, in supercells of 120 to 224 sites, with the screened hybrid HSE06, r²SCAN with 1/ε∞ of exact exchange (DD-r²SCAN), the middle-range hybrid HISS and plain r²SCAN. Each has its own band edges and its own curves, along the line between the two charges' minima. A small v is a vacancy. These missed their lab check: 20 in HSE06, mostly in GaN, were too large by 0.17 eV on average (53% of their mean), as an offset and not a factor, though changes within a host were good to 28%."], "members": [{"member": "(+2/+1)", "note": "Its own record has further notes.", "HSE06": 0.03, "DD-r²SCAN": 0.04, "HISS": 0.03, "r²SCAN": 0.03}, {"member": "(+1/0)", "note": "Its own record has further notes.", "HSE06": 0.01, "DD-r²SCAN": 0.01, "HISS": 0.01, "r²SCAN": 0.01}], "agreement": {"margin": 0.03, "all methods": {"on_each_member's_sign": {"agree": 0, "disagree": 0, "too_close_to_tell": 2}, "on_each_pair's_order": {"agree": 0, "disagree": 0, "too_close_to_tell": 1}}, "DD-r²SCAN against HSE06": {"on_each_member's_sign": {"agree": 0, "disagree": 0, "too_close_to_tell": 2}, "on_each_pair's_order": {"agree": 0, "disagree": 0, "too_close_to_tell": 1}, "mean_difference": 0.005, "mean_absolute_difference_as_percent_of_the_mean_size": null, "mean_absolute_difference_in_changes_between_members_as_percent_of_their_mean_size": null}, "HISS against HSE06": {"on_each_member's_sign": {"agree": 0, "disagree": 0, "too_close_to_tell": 2}, "on_each_pair's_order": {"agree": 0, "disagree": 0, "too_close_to_tell": 1}, "mean_difference": 0.0, "mean_absolute_difference_as_percent_of_the_mean_size": null, "mean_absolute_difference_in_changes_between_members_as_percent_of_their_mean_size": null}, "r²SCAN against HSE06": {"on_each_member's_sign": {"agree": 0, "disagree": 0, "too_close_to_tell": 2}, "on_each_pair's_order": {"agree": 0, "disagree": 0, "too_close_to_tell": 1}, "mean_difference": 0.0, "mean_absolute_difference_as_percent_of_the_mean_size": null, "mean_absolute_difference_in_changes_between_members_as_percent_of_their_mean_size": null}}}]}